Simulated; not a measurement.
{"material": "amorphous Ba₀.₈Ga₀.₂O₀.₉₄N₀.₁ on 4H-SiC", "family": "amorphous insulators on GaN and silicon carbide", "design": {"channel": "4H-SiC", "host": "Ba", "guest": "Ga", "share": 0.2, "nitrogen": 0.1}, "what": "one periodic stack of amorphous Ba₀.₈Ga₀.₂O₀.₉₄N₀.₁ and 4H-SiC(0001), with two interfaces", "formula": "Ba36Ga9C120H24N5O54Si120", "method": "Quenched from the melt with the learned potential PET-MAD, and partly relaxed in r²SCAN with the channel's inner planes held. The barriers use this stack's line-up, HSE06 edges for the channel, and dielectric-dependent PBE0 edges for the vibrating glass. The channel is two mirrored halves, whose backs are capped with hydrogen and face each other across a gap.", "check_against_measurements": {"summary": "Barriers for holes were compared with 18 photoemission values from three groups, mostly of simple oxides on GaN. A change of insulator within one group's values was 0.63 eV off, against 1.03 eV for predicting no change, but among the metal oxides alone it was hardly better than predicting no change. Barriers for electrons failed the same check (1.6 eV off, no better than no change), and oxynitrides, the interface's own dipole and the other properties are unchecked.", "properties": {"barrier for holes": {"bar": "missed, with an error in a change of 0.63 eV, where 0.5 was allowed and predicting no change gives 1.03", "least_change_taken_as_resolved": "0.65 eV"}}, "failed": {"barrier for electrons": "an error in a change of 1.63 eV, against a bar of 0.50 and 1.60 for predicting no change"}}, "known_limit": "Against 12 measured cases on GaN and SiC, ten of this method's conduction edges were within about 0.8 eV, as often high as low. MgO's was about 3 eV too low, and that of an oxide of Al and Ti 1.5 eV too high. So a change in the barrier for electrons between insulators was no better than predicting none.", "caveats": ["By our own rule, a cell is partly crystallised if its cations' strongest Bragg peak is over half a perfect crystal's. Glassy ones have 0.15 to 0.4 of it, and some lie between.", "The hybrid's gaps of these glasses can miss those of real films by about 2 eV either way. Silica's is 9.9 eV against a measured 8.9 (Afanas'ev and Stesmans, 2000), and MgO's barriers on GaN are 2.3 eV for holes and 0.1 for electrons, against a measured 1.2 and 2.8 (Supardan and colleagues, 2019)."], "quench_ps": 13.8, "partly_crystallised": false, "strongest_bragg_peak_of_the_cations": 0.256, "barriers_ev": {"electrons": -0.636, "holes": 0.446}, "r2scan_gap_at_one_k_point_ev": 1.162, "largest_force_left_ev_angstrom": 0.705, "structure_from_learned_potential": {"lattice_angstrom": [[9.228, 5.328, 0.0], [-9.228, 5.328, 0.0], [0.0, 0.0, 52.59]], "sites_fractional": [["Si", 0.0042, 0.5022, 0.523], ["Si", 0.1643, 0.8343, 0.5208], ["Si", 0.998, 0.0003, 0.5227], ["Si", 0.1682, 0.3355, 0.5123], ["Si", 0.3324, 0.6691, 0.5216], ["Si", 0.3367, 0.1696, 0.5207], ["Si", 0.4996, 0.4999, 0.5239], ["Si", 0.6669, 0.8334, 0.522], ["Si", 0.4946, 0.9964, 0.5225], ["Si", 0.6664, 0.3331, 0.5236], ["Si", 0.8324, 0.6704, 0.5208], ["Si", 0.8299, 0.1648, 0.5216], ["C", 0.1666, 0.6681, 0.5095], ["C", 0.3317, 0.0007, 0.509], ["C", 0.166, 0.1658, 0.5092], ["C", 0.3351, 0.5034, 0.5089], ["C", 0.5005, 0.833, 0.5096], ["C", 0.5018, 0.3362, 0.5101], ["C", 0.6638, 0.6663, 0.5095], ["C", 0.8327, 0.9994, 0.5099], ["C", 0.6638, 0.1659, 0.51], ["C", 0.835, 0.5008, 0.5107], ["C", 0.9994, 0.8363, 0.5089], ["C", 0.9987, 0.3335, 0.5091], ["Si", 0.1664, 0.6672, 0.4735], ["Si", 0.3336, 0.0002, 0.4734], ["Si", 0.1661, 0.1649, 0.4725], ["Si", 0.3352, 0.5019, 0.4726], ["Si", 0.5004, 0.8337, 0.4737], ["Si", 0.5015, 0.3343, 0.4739], ["Si", 0.6659, 0.6664, 0.4737], ["Si", 0.8325, 0.9988, 0.4737], ["Si", 0.6654, 0.1662, 0.474], ["Si", 0.8335, 0.5001, 0.4742], ["Si", 0.9995, 0.8338, 0.4733], ["Si", 0.9985, 0.3336, 0.4726], ["C", 0.1667, 0.5, 0.4614], ["C", 0.3333, 0.8333, 0.4614], ["C", 0.1667, 1.0, 0.4614], ["C", 0.3333, 0.3333, 0.4614], ["C", 0.5, 0.6667, 0.4614], ["C", 0.5, 0.1667, 0.4614], ["C", 0.6667, 0.5, 0.4614], ["C", 0.8333, 0.8333, 0.4614], ["C", 0.6667, 1.0, 0.4614], ["C", 0.8333, 0.3333, 0.4614], ["C", 0.0, 0.6667, 0.4614], ["C", 0.0, 0.1667, 0.4614], ["Si", 0.1667, 0.5, 0.4253], ["Si", 0.3333, 0.8333, 0.4253], ["Si", 0.1667, 1.0, 0.4253], ["Si", 0.3333, 0.3333, 0.4253], ["Si", 0.5, 0.6667, 0.4253], ["Si", 0.5, 0.1667, 0.4253], ["Si", 0.6667, 0.5, 0.4253], ["Si", 0.8333, 0.8333, 0.4253], ["Si", 0.6667, 1.0, 0.4253], ["Si", 0.8333, 0.3333, 0.4253], ["Si", 0.0, 0.6667, 0.4253], ["Si", 0.0, 0.1667, 0.4253], ["C", 0.1667, 0.6667, 0.4133], ["C", 0.3333, 0.0, 0.4133], ["C", 0.1667, 0.1667, 0.4133], ["C", 0.3333, 0.5, 0.4133], ["C", 0.5, 0.8333, 0.4133], ["C", 0.5, 0.3333, 0.4133], ["C", 0.6667, 0.6667, 0.4133], ["C", 0.8333, 0.0, 0.4133], ["C", 0.6667, 0.1667, 0.4133], ["C", 0.8333, 0.5, 0.4133], ["C", 0.0, 0.8333, 0.4133], ["C", 0.0, 0.3333, 0.4133], ["Si", 0.1667, 0.6667, 0.3775], ["Si", 0.3333, 0.0, 0.3775], ["Si", 0.1667, 0.1667, 0.3775], ["Si", 0.3333, 0.5, 0.3775], ["Si", 0.5, 0.8333, 0.3775], ["Si", 0.5, 0.3333, 0.3775], ["Si", 0.6667, 0.6667, 0.3775], ["Si", 0.8333, 0.0, 0.3775], ["Si", 0.6667, 0.1667, 0.3775], ["Si", 0.8333, 0.5, 0.3775], ["Si", 0.0, 0.8333, 0.3775], ["Si", 0.0, 0.3333, 0.3775], ["C", 1.0, 0.5, 0.3656], ["C", 0.1667, 0.8333, 0.3656], ["C", 0.0, 0.0, 0.3656], ["C", 0.1667, 0.3333, 0.3656], ["C", 0.3333, 0.6667, 0.3656], ["C", 0.3333, 0.1667, 0.3656], ["C", 0.5, 0.5, 0.3656], ["C", 0.6667, 0.8333, 0.3656], ["C", 0.5, 1.0, 0.3656], ["C", 0.6667, 0.3333, 0.3656], ["C", 0.8333, 0.6667, 0.3656], ["C", 0.8333, 0.1667, 0.3656], ["Si", 1.0, 0.5, 0.3296], ["Si", 0.1667, 0.8333, 0.3296], ["Si", 0.0, 0.0, 0.3296], ["Si", 0.1667, 0.3333, 0.3296], ["Si", 0.3333, 0.6667, 0.3296], ["Si", 0.3333, 0.1667, 0.3296], ["Si", 0.5, 0.5, 0.3296], ["Si", 0.6667, 0.8333, 0.3296], ["Si", 0.5, 1.0, 0.3296], ["Si", 0.6667, 0.3333, 0.3296], ["Si", 0.8333, 0.6667, 0.3296], ["Si", 0.8333, 0.1667, 0.3296], ["C", 0.1667, 0.6667, 0.3176], ["C", 0.3333, 0.0, 0.3176], ["C", 0.1667, 0.1667, 0.3176], ["C", 0.3333, 0.5, 0.3176], ["C", 0.5, 0.8333, 0.3176], ["C", 0.5, 0.3333, 0.3176], ["C", 0.6667, 0.6667, 0.3176], ["C", 0.8333, 0.0, 0.3176], ["C", 0.6667, 0.1667, 0.3176], ["C", 0.8333, 0.5, 0.3176], ["C", 0.0, 0.8333, 0.3176], ["C", 0.0, 0.3333, 0.3176], ["H", 0.1667, 0.6667, 0.2972], ["H", 0.3333, 0.0, 0.2972], ["H", 0.1667, 0.1667, 0.2972], ["H", 0.3333, 0.5, 0.2972], ["H", 0.5, 0.8333, 0.2972], ["H", 0.5, 0.3333, 0.2972], ["H", 0.6667, 0.6667, 0.2972], ["H", 0.8333, 0.0, 0.2972], ["H", 0.6667, 0.1667, 0.2972], ["H", 0.8333, 0.5, 0.2972], ["H", 0.0, 0.8333, 0.2972], ["H", 0.0, 0.3333, 0.2972], ["Si", 0.9969, 0.5024, 0.999], ["Si", 0.1708, 0.8354, 0.9989], ["Si", 0.0033, 0.0009, 0.0083], ["Si", 0.1599, 0.327, 0.9976], ["Si", 0.3284, 0.6617, 0.9998], ["Si", 0.3351, 0.1662, 0.9985], ["Si", 0.4974, 0.5034, 0.9965], ["Si", 0.6738, 0.8362, 0.9986], ["Si", 0.5014, 0.9948, 0.9982], ["Si", 0.667, 0.3357, 0.9985], ["Si", 0.834, 0.6688, 0.9976], ["Si", 0.833, 0.1687, 0.0089], ["C", 0.1644, 0.6666, 0.0119], ["C", 0.3374, 0.0007, 0.0113], ["C", 0.1688, 0.1677, 0.0123], ["C", 0.3279, 0.4947, 0.0112], ["C", 0.5019, 0.8304, 0.011], ["C", 0.5, 0.3354, 0.0105], ["C", 0.6678, 0.6678, 0.0106], ["C", 0.8356, 0.0018, 0.0134], ["C", 0.6641, 0.1655, 0.0118], ["C", 0.832, 0.5018, 0.0114], ["C", 0.0008, 0.8328, 0.0119], ["C", 0.9998, 0.3354, 0.0122], ["Si", 0.1665, 0.667, 0.0475], ["Si", 0.3346, 0.9998, 0.0472], ["Si", 0.1689, 0.1684, 0.0485], ["Si", 0.3329, 0.4991, 0.047], ["Si", 0.4994, 0.8317, 0.0471], ["Si", 0.5004, 0.3346, 0.0467], ["Si", 0.6656, 0.6655, 0.0468], ["Si", 0.8327, 0.9991, 0.0497], ["Si", 0.6648, 0.1668, 0.0484], ["Si", 0.8324, 0.5008, 0.0472], ["Si", 0.0002, 0.8319, 0.0484], ["Si", 0.0016, 0.3357, 0.0485], ["C", 0.1667, 0.5, 0.0597], ["C", 0.3333, 0.8333, 0.0597], ["C", 0.1667, 1.0, 0.0597], ["C", 0.3333, 0.3333, 0.0597], ["C", 0.5, 0.6667, 0.0597], ["C", 0.5, 0.1667, 0.0597], ["C", 0.6667, 0.5, 0.0597], ["C", 0.8333, 0.8333, 0.0597], ["C", 0.6667, 1.0, 0.0597], ["C", 0.8333, 0.3333, 0.0597], ["C", 0.0, 0.6667, 0.0597], ["C", 0.0, 0.1667, 0.0597], ["Si", 0.1667, 0.5, 0.0958], ["Si", 0.3333, 0.8333, 0.0958], ["Si", 0.1667, 1.0, 0.0958], ["Si", 0.3333, 0.3333, 0.0958], ["Si", 0.5, 0.6667, 0.0958], ["Si", 0.5, 0.1667, 0.0958], ["Si", 0.6667, 0.5, 0.0958], ["Si", 0.8333, 0.8333, 0.0958], ["Si", 0.6667, 1.0, 0.0958], ["Si", 0.8333, 0.3333, 0.0958], ["Si", 0.0, 0.6667, 0.0958], ["Si", 0.0, 0.1667, 0.0958], ["C", 0.1667, 0.6667, 0.1077], ["C", 0.3333, 0.0, 0.1077], ["C", 0.1667, 0.1667, 0.1077], ["C", 0.3333, 0.5, 0.1077], ["C", 0.5, 0.8333, 0.1077], ["C", 0.5, 0.3333, 0.1077], ["C", 0.6667, 0.6667, 0.1077], ["C", 0.8333, 0.0, 0.1077], ["C", 0.6667, 0.1667, 0.1077], ["C", 0.8333, 0.5, 0.1077], ["C", 0.0, 0.8333, 0.1077], ["C", 0.0, 0.3333, 0.1077], ["Si", 0.1667, 0.6667, 0.1436], ["Si", 0.3333, 0.0, 0.1436], ["Si", 0.1667, 0.1667, 0.1436], ["Si", 0.3333, 0.5, 0.1436], ["Si", 0.5, 0.8333, 0.1436], ["Si", 0.5, 0.3333, 0.1436], ["Si", 0.6667, 0.6667, 0.1436], ["Si", 0.8333, 0.0, 0.1436], ["Si", 0.6667, 0.1667, 0.1436], ["Si", 0.8333, 0.5, 0.1436], ["Si", 0.0, 0.8333, 0.1436], ["Si", 0.0, 0.3333, 0.1436], ["C", 1.0, 0.5, 0.1555], ["C", 0.1667, 0.8333, 0.1555], ["C", 0.0, 0.0, 0.1555], ["C", 0.1667, 0.3333, 0.1555], ["C", 0.3333, 0.6667, 0.1555], ["C", 0.3333, 0.1667, 0.1555], ["C", 0.5, 0.5, 0.1555], ["C", 0.6667, 0.8333, 0.1555], ["C", 0.5, 1.0, 0.1555], ["C", 0.6667, 0.3333, 0.1555], ["C", 0.8333, 0.6667, 0.1555], ["C", 0.8333, 0.1667, 0.1555], ["Si", 1.0, 0.5, 0.1915], ["Si", 0.1667, 0.8333, 0.1915], ["Si", 0.0, 0.0, 0.1915], ["Si", 0.1667, 0.3333, 0.1915], ["Si", 0.3333, 0.6667, 0.1915], ["Si", 0.3333, 0.1667, 0.1915], ["Si", 0.5, 0.5, 0.1915], ["Si", 0.6667, 0.8333, 0.1915], ["Si", 0.5, 1.0, 0.1915], ["Si", 0.6667, 0.3333, 0.1915], ["Si", 0.8333, 0.6667, 0.1915], ["Si", 0.8333, 0.1667, 0.1915], ["C", 0.1667, 0.6667, 0.2035], ["C", 0.3333, 0.0, 0.2035], ["C", 0.1667, 0.1667, 0.2035], ["C", 0.3333, 0.5, 0.2035], ["C", 0.5, 0.8333, 0.2035], ["C", 0.5, 0.3333, 0.2035], ["C", 0.6667, 0.6667, 0.2035], ["C", 0.8333, 0.0, 0.2035], ["C", 0.6667, 0.1667, 0.2035], ["C", 0.8333, 0.5, 0.2035], ["C", 0.0, 0.8333, 0.2035], ["C", 0.0, 0.3333, 0.2035], ["H", 0.1667, 0.6667, 0.2238], ["H", 0.3333, 0.0, 0.2238], ["H", 0.1667, 0.1667, 0.2238], ["H", 0.3333, 0.5, 0.2238], ["H", 0.5, 0.8333, 0.2238], ["H", 0.5, 0.3333, 0.2238], ["H", 0.6667, 0.6667, 0.2238], ["H", 0.8333, 0.0, 0.2238], ["H", 0.6667, 0.1667, 0.2238], ["H", 0.8333, 0.5, 0.2238], ["H", 0.0, 0.8333, 0.2238], ["H", 0.0, 0.3333, 0.2238], ["O", 0.2498, 0.0261, 0.5991], ["O", 0.6711, 0.3239, 0.9679], ["Ba", 0.4682, 0.1335, 0.9351], ["Ba", 0.3145, 0.5482, 0.6407], ["Ba", 0.5383, 0.589, 0.7187], ["O", 0.3022, 0.5405, 0.9214], ["Ga", 0.8346, 0.2216, 0.699], ["Ba", 0.8981, 0.9113, 0.8671], ["O", 0.6708, 0.8305, 0.5544], ["O", 0.3169, 0.1571, 0.9683], ["O", 0.8779, 0.0386, 0.8308], ["O", 0.4939, 0.3287, 0.8895], ["O", 0.0658, 0.2017, 0.7219], ["Ga", 0.4938, 0.6656, 0.5687], ["O", 0.8903, 0.3635, 0.7255], ["O", 0.4703, 0.7122, 0.6013], ["Ba", 0.6587, 0.1266, 0.5829], ["N", 0.1334, 0.304, 0.9659], ["O", 0.24, 0.927, 0.737], ["O", 0.4835, 0.9795, 0.6651], ["Ba", 0.8654, 0.2526, 0.9462], ["O", 0.7937, 0.4729, 0.8604], ["O", 0.7315, 0.2913, 0.9104], ["Ba", 0.8601, 0.5365, 0.5829], ["O", 0.8781, 0.133, 0.6096], ["Ga", 0.3018, 0.4623, 0.9529], ["O", 0.4309, 0.2227, 0.793], ["Ba", 0.4827, 0.9361, 0.7481], ["O", 0.1595, 0.8378, 0.552], ["O", 0.9308, 0.6541, 0.6996], ["Ba", 0.5169, 0.2265, 0.6617], ["Ba", 0.2915, 0.5384, 0.7972], ["Ga", 0.6595, 0.3158, 0.8797], ["Ba", 0.2744, 0.1895, 0.7478], ["Ba", 0.9842, 0.784, 0.7575], ["Ba", 0.7275, 0.837, 0.7911], ["Ba", 0.4667, 0.0208, 0.8123], ["O", 0.0907, 0.091, 0.8942], ["O", 0.9862, 0.4878, 0.9686], ["O", 0.3195, 0.4623, 0.7526], ["O", 0.6955, 0.155, 0.7864], ["O", 0.7724, 0.3333, 0.6799], ["O", 0.5776, 0.1702, 0.8539], ["Ga", 0.5528, 0.8947, 0.6871], ["Ba", 0.5229, 0.7889, 0.9393], ["O", 0.0765, 0.5976, 0.6266], ["O", 0.7594, 0.6074, 0.8018], ["Ba", 0.875, 0.9278, 0.7054], ["O", 0.6298, 0.4074, 0.7223], ["O", 0.6462, 0.7987, 0.6752], ["O", 0.6649, 0.3313, 0.5546], ["Ba", 0.2933, 0.0331, 0.8752], ["Ga", 0.138, 0.2287, 0.6887], ["Ba", 0.9371, 0.2229, 0.7643], ["Ba", 0.0834, 0.2955, 0.5738], ["O", 0.685, 0.3665, 0.624], ["N", 0.8499, 0.7857, 0.6065], ["N", 0.0063, 0.0063, 0.5558], ["Ba", 0.138, 0.6663, 0.9339], ["O", 0.0323, 0.0265, 0.7731], ["Ba", 0.0827, 0.9966, 0.9425], ["Ga", 0.8052, 0.4628, 0.7076], ["O", 0.8332, 0.6871, 0.5515], ["O", 0.3349, 0.6655, 0.5525], ["Ba", 0.2637, 0.7786, 0.5904], ["O", 0.2394, 0.3337, 0.6159], ["O", 0.1645, 0.0774, 0.678], ["N", 0.4914, 0.5173, 0.9643], ["O", 0.7529, 0.7789, 0.744], ["Ga", 0.1752, 0.005, 0.5672], ["Ba", 0.1456, 0.1226, 0.8157], ["O", 0.5208, 0.9956, 0.9677], ["O", 0.3148, 0.652, 0.9689], ["O", 0.8498, 0.6839, 0.9673], ["Ba", 0.9673, 0.6326, 0.8274], ["O", 0.9547, 0.1975, 0.6756], ["Ba", 0.2684, 0.3601, 0.8854], ["Ba", 0.8698, 0.6314, 0.6439], ["O", 0.6939, 0.0418, 0.7102], ["O", 0.4015, 0.7693, 0.7084], ["Ba", 0.213, 0.8619, 0.6918], ["Ba", 0.686, 0.5114, 0.9354], ["Ba", 0.1823, 0.5082, 0.7206], ["O", 0.2856, 0.4149, 0.6844], ["O", 0.4777, 0.9805, 0.5528], ["Ba", 0.9124, 0.3285, 0.6379], ["O", 0.8409, 0.1726, 0.5519], ["O", 0.0199, 0.4955, 0.5535], ["O", 0.4657, 0.8064, 0.7902], ["O", 0.2439, 0.9147, 0.9155], ["Ba", 0.458, 0.3269, 0.5906], ["Ba", 0.0823, 0.0716, 0.6278], ["Ba", 0.6912, 0.8831, 0.6271], ["O", 0.7191, 0.8778, 0.9692], ["Ba", 0.8411, 0.2491, 0.8312], ["O", 0.0154, 0.4454, 0.7983], ["Ba", 0.6794, 0.3781, 0.7708], ["Ba", 0.5444, 0.409, 0.8323], ["N", 0.4832, 0.5002, 0.5558], ["Ga", 0.8492, 0.8416, 0.5726], ["O", 0.0966, 0.8993, 0.8423], ["O", 0.2997, 0.3852, 0.8373], ["O", 0.1655, 0.8389, 0.9687], ["O", 0.3245, 0.1686, 0.5516]]}, "structure_after_r2scan": {"lattice_angstrom": [[9.228, 5.328, 0.0], [-9.228, 5.328, 0.0], [0.0, 0.0, 52.59]], "sites_fractional": [["Si", 0.0039, 0.5018, 0.5228], ["Si", 0.164, 0.8331, 0.5205], ["Si", 0.9975, 0.9989, 0.5226], ["Si", 0.1678, 0.3346, 0.5126], ["Si", 0.332, 0.6679, 0.5212], ["Si", 0.3362, 0.1686, 0.5205], ["Si", 0.4992, 0.4987, 0.5234], ["Si", 0.6665, 0.8323, 0.5219], ["Si", 0.4937, 0.995, 0.5222], ["Si", 0.6654, 0.3315, 0.5233], ["Si", 0.8322, 0.6691, 0.5207], ["Si", 0.8295, 0.1638, 0.5215], ["C", 0.1665, 0.6673, 0.5094], ["C", 0.3313, 0.9999, 0.5089], ["C", 0.1655, 0.1652, 0.5091], ["C", 0.3345, 0.502, 0.5088], ["C", 0.5003, 0.8321, 0.5095], ["C", 0.5014, 0.3348, 0.5099], ["C", 0.664, 0.6656, 0.5094], ["C", 0.8323, 0.9987, 0.5099], ["C", 0.6635, 0.1647, 0.51], ["C", 0.8343, 0.4998, 0.5107], ["C", 0.9991, 0.835, 0.5088], ["C", 0.9984, 0.3328, 0.5091], ["Si", 0.1664, 0.6672, 0.4735], ["Si", 0.3337, 0.0001, 0.4734], ["Si", 0.166, 0.165, 0.4725], ["Si", 0.3348, 0.5014, 0.4725], ["Si", 0.5004, 0.8335, 0.4737], ["Si", 0.5014, 0.334, 0.4739], ["Si", 0.6659, 0.6661, 0.4737], ["Si", 0.8324, 0.9985, 0.4737], ["Si", 0.6653, 0.1658, 0.474], ["Si", 0.8335, 0.5, 0.4742], ["Si", 0.9993, 0.8336, 0.4733], ["Si", 0.9987, 0.3334, 0.4726], ["C", 0.1667, 0.5, 0.4614], ["C", 0.3333, 0.8333, 0.4614], ["C", 0.1667, 1.0, 0.4614], ["C", 0.3333, 0.3333, 0.4614], ["C", 0.5, 0.6667, 0.4614], ["C", 0.5, 0.1667, 0.4614], ["C", 0.6667, 0.5, 0.4614], ["C", 0.8333, 0.8333, 0.4614], ["C", 0.6667, 1.0, 0.4614], ["C", 0.8333, 0.3333, 0.4614], ["C", 0.0, 0.6667, 0.4614], ["C", 0.0, 0.1667, 0.4614], ["Si", 0.1667, 0.5, 0.4253], ["Si", 0.3333, 0.8333, 0.4253], ["Si", 0.1667, 1.0, 0.4253], ["Si", 0.3333, 0.3333, 0.4253], ["Si", 0.5, 0.6667, 0.4253], ["Si", 0.5, 0.1667, 0.4253], ["Si", 0.6667, 0.5, 0.4253], ["Si", 0.8333, 0.8333, 0.4253], ["Si", 0.6667, 1.0, 0.4253], ["Si", 0.8333, 0.3333, 0.4253], ["Si", 0.0, 0.6667, 0.4253], ["Si", 0.0, 0.1667, 0.4253], ["C", 0.1667, 0.6667, 0.4133], ["C", 0.3333, 0.0, 0.4133], ["C", 0.1667, 0.1667, 0.4133], ["C", 0.3333, 0.5, 0.4133], ["C", 0.5, 0.8333, 0.4133], ["C", 0.5, 0.3333, 0.4133], ["C", 0.6667, 0.6667, 0.4133], ["C", 0.8333, 0.0, 0.4133], ["C", 0.6667, 0.1667, 0.4133], ["C", 0.8333, 0.5, 0.4133], ["C", 0.0, 0.8333, 0.4133], ["C", 0.0, 0.3333, 0.4133], ["Si", 0.1667, 0.6667, 0.3775], ["Si", 0.3333, 0.0, 0.3775], ["Si", 0.1667, 0.1667, 0.3775], ["Si", 0.3333, 0.5, 0.3775], ["Si", 0.5, 0.8333, 0.3775], ["Si", 0.5, 0.3333, 0.3775], ["Si", 0.6667, 0.6667, 0.3775], ["Si", 0.8333, 0.0, 0.3775], ["Si", 0.6667, 0.1667, 0.3775], ["Si", 0.8333, 0.5, 0.3775], ["Si", 0.0, 0.8333, 0.3775], ["Si", 0.0, 0.3333, 0.3775], ["C", 1.0, 0.5, 0.3656], ["C", 0.1667, 0.8333, 0.3656], ["C", 0.0, 0.0, 0.3656], ["C", 0.1667, 0.3333, 0.3656], ["C", 0.3333, 0.6667, 0.3656], ["C", 0.3333, 0.1667, 0.3656], ["C", 0.5, 0.5, 0.3656], ["C", 0.6667, 0.8333, 0.3656], ["C", 0.5, 1.0, 0.3656], ["C", 0.6667, 0.3333, 0.3656], ["C", 0.8333, 0.6667, 0.3656], ["C", 0.8333, 0.1667, 0.3656], ["Si", 1.0, 0.5, 0.3296], ["Si", 0.1667, 0.8333, 0.3296], ["Si", 0.0, 0.0, 0.3296], ["Si", 0.1667, 0.3333, 0.3296], ["Si", 0.3333, 0.6667, 0.3296], ["Si", 0.3333, 0.1667, 0.3296], ["Si", 0.5, 0.5, 0.3296], ["Si", 0.6667, 0.8333, 0.3296], ["Si", 0.5, 1.0, 0.3296], ["Si", 0.6667, 0.3333, 0.3296], ["Si", 0.8333, 0.6667, 0.3296], ["Si", 0.8333, 0.1667, 0.3296], ["C", 0.1667, 0.6667, 0.3176], ["C", 0.3333, 0.0, 0.3176], ["C", 0.1667, 0.1667, 0.3176], ["C", 0.3333, 0.5, 0.3176], ["C", 0.5, 0.8333, 0.3176], ["C", 0.5, 0.3333, 0.3176], ["C", 0.6667, 0.6667, 0.3176], ["C", 0.8333, 0.0, 0.3176], ["C", 0.6667, 0.1667, 0.3176], ["C", 0.8333, 0.5, 0.3176], ["C", 0.0, 0.8333, 0.3176], ["C", 0.0, 0.3333, 0.3176], ["H", 0.1667, 0.6667, 0.2972], ["H", 0.3333, 0.0, 0.2972], ["H", 0.1667, 0.1667, 0.2972], ["H", 0.3333, 0.5, 0.2972], ["H", 0.5, 0.8333, 0.2972], ["H", 0.5, 0.3333, 0.2972], ["H", 0.6667, 0.6667, 0.2972], ["H", 0.8333, 0.0, 0.2972], ["H", 0.6667, 0.1667, 0.2972], ["H", 0.8333, 0.5, 0.2972], ["H", 0.0, 0.8333, 0.2972], ["H", 0.0, 0.3333, 0.2972], ["Si", 0.9955, 0.5023, 0.9991], ["Si", 0.1702, 0.8364, 0.9985], ["Si", 0.0017, 0.0007, 0.009], ["Si", 0.159, 0.3273, 0.9977], ["Si", 0.328, 0.6626, 0.9994], ["Si", 0.3333, 0.1661, 0.9992], ["Si", 0.4961, 0.502, 0.9966], ["Si", 0.6715, 0.8362, 0.9976], ["Si", 0.5012, 0.9971, 0.9984], ["Si", 0.6658, 0.3368, 0.9989], ["Si", 0.8336, 0.6699, 0.9979], ["Si", 0.8325, 0.1685, 0.009], ["C", 0.1642, 0.6674, 0.0114], ["C", 0.3364, 0.0008, 0.0114], ["C", 0.1672, 0.168, 0.0125], ["C", 0.3278, 0.4958, 0.0111], ["C", 0.5007, 0.8311, 0.0106], ["C", 0.4988, 0.335, 0.0108], ["C", 0.6668, 0.6684, 0.0103], ["C", 0.8331, 0.0005, 0.0133], ["C", 0.6645, 0.1668, 0.0119], ["C", 0.8313, 0.5027, 0.0115], ["C", 0.0007, 0.8333, 0.012], ["C", 0.9991, 0.3354, 0.0121], ["Si", 0.1664, 0.6672, 0.0472], ["Si", 0.3344, 0.9995, 0.0471], ["Si", 0.1684, 0.1681, 0.0486], ["Si", 0.3326, 0.4991, 0.0468], ["Si", 0.4992, 0.8314, 0.0469], ["Si", 0.5003, 0.3345, 0.0468], ["Si", 0.6651, 0.6656, 0.0465], ["Si", 0.8321, 0.9987, 0.0498], ["Si", 0.6651, 0.1671, 0.0485], ["Si", 0.8321, 0.501, 0.0472], ["Si", 0.0004, 0.8321, 0.0484], ["Si", 0.0012, 0.3353, 0.0485], ["C", 0.1667, 0.5, 0.0597], ["C", 0.3333, 0.8333, 0.0597], ["C", 0.1667, 1.0, 0.0597], ["C", 0.3333, 0.3333, 0.0597], ["C", 0.5, 0.6667, 0.0597], ["C", 0.5, 0.1667, 0.0597], ["C", 0.6667, 0.5, 0.0597], ["C", 0.8333, 0.8333, 0.0597], ["C", 0.6667, 1.0, 0.0597], ["C", 0.8333, 0.3333, 0.0597], ["C", 0.0, 0.6667, 0.0597], ["C", 0.0, 0.1667, 0.0597], ["Si", 0.1667, 0.5, 0.0958], ["Si", 0.3333, 0.8333, 0.0958], ["Si", 0.1667, 1.0, 0.0958], ["Si", 0.3333, 0.3333, 0.0958], ["Si", 0.5, 0.6667, 0.0958], ["Si", 0.5, 0.1667, 0.0958], ["Si", 0.6667, 0.5, 0.0958], ["Si", 0.8333, 0.8333, 0.0958], ["Si", 0.6667, 1.0, 0.0958], ["Si", 0.8333, 0.3333, 0.0958], ["Si", 0.0, 0.6667, 0.0958], ["Si", 0.0, 0.1667, 0.0958], ["C", 0.1667, 0.6667, 0.1077], ["C", 0.3333, 0.0, 0.1077], ["C", 0.1667, 0.1667, 0.1077], ["C", 0.3333, 0.5, 0.1077], ["C", 0.5, 0.8333, 0.1077], ["C", 0.5, 0.3333, 0.1077], ["C", 0.6667, 0.6667, 0.1077], ["C", 0.8333, 0.0, 0.1077], ["C", 0.6667, 0.1667, 0.1077], ["C", 0.8333, 0.5, 0.1077], ["C", 0.0, 0.8333, 0.1077], ["C", 0.0, 0.3333, 0.1077], ["Si", 0.1667, 0.6667, 0.1436], ["Si", 0.3333, 0.0, 0.1436], ["Si", 0.1667, 0.1667, 0.1436], ["Si", 0.3333, 0.5, 0.1436], ["Si", 0.5, 0.8333, 0.1436], ["Si", 0.5, 0.3333, 0.1436], ["Si", 0.6667, 0.6667, 0.1436], ["Si", 0.8333, 0.0, 0.1436], ["Si", 0.6667, 0.1667, 0.1436], ["Si", 0.8333, 0.5, 0.1436], ["Si", 0.0, 0.8333, 0.1436], ["Si", 0.0, 0.3333, 0.1436], ["C", 1.0, 0.5, 0.1555], ["C", 0.1667, 0.8333, 0.1555], ["C", 0.0, 0.0, 0.1555], ["C", 0.1667, 0.3333, 0.1555], ["C", 0.3333, 0.6667, 0.1555], ["C", 0.3333, 0.1667, 0.1555], ["C", 0.5, 0.5, 0.1555], ["C", 0.6667, 0.8333, 0.1555], ["C", 0.5, 1.0, 0.1555], ["C", 0.6667, 0.3333, 0.1555], ["C", 0.8333, 0.6667, 0.1555], ["C", 0.8333, 0.1667, 0.1555], ["Si", 1.0, 0.5, 0.1915], ["Si", 0.1667, 0.8333, 0.1915], ["Si", 0.0, 0.0, 0.1915], ["Si", 0.1667, 0.3333, 0.1915], ["Si", 0.3333, 0.6667, 0.1915], ["Si", 0.3333, 0.1667, 0.1915], ["Si", 0.5, 0.5, 0.1915], ["Si", 0.6667, 0.8333, 0.1915], ["Si", 0.5, 1.0, 0.1915], ["Si", 0.6667, 0.3333, 0.1915], ["Si", 0.8333, 0.6667, 0.1915], ["Si", 0.8333, 0.1667, 0.1915], ["C", 0.1667, 0.6667, 0.2035], ["C", 0.3333, 0.0, 0.2035], ["C", 0.1667, 0.1667, 0.2035], ["C", 0.3333, 0.5, 0.2035], ["C", 0.5, 0.8333, 0.2035], ["C", 0.5, 0.3333, 0.2035], ["C", 0.6667, 0.6667, 0.2035], ["C", 0.8333, 0.0, 0.2035], ["C", 0.6667, 0.1667, 0.2035], ["C", 0.8333, 0.5, 0.2035], ["C", 0.0, 0.8333, 0.2035], ["C", 0.0, 0.3333, 0.2035], ["H", 0.1667, 0.6667, 0.2238], ["H", 0.3333, 0.0, 0.2238], ["H", 0.1667, 0.1667, 0.2238], ["H", 0.3333, 0.5, 0.2238], ["H", 0.5, 0.8333, 0.2238], ["H", 0.5, 0.3333, 0.2238], ["H", 0.6667, 0.6667, 0.2238], ["H", 0.8333, 0.0, 0.2238], ["H", 0.6667, 0.1667, 0.2238], ["H", 0.8333, 0.5, 0.2238], ["H", 0.0, 0.8333, 0.2238], ["H", 0.0, 0.3333, 0.2238], ["O", 0.2501, 0.0211, 0.5986], ["O", 0.6682, 0.3267, 0.9682], ["Ba", 0.4615, 0.1412, 0.9364], ["Ba", 0.3066, 0.5398, 0.6409], ["Ba", 0.5587, 0.6056, 0.7252], ["O", 0.3015, 0.5339, 0.9207], ["Ga", 0.8268, 0.2234, 0.6998], ["Ba", 0.9156, 0.8585, 0.871], ["O", 0.6697, 0.8284, 0.5543], ["O", 0.3097, 0.1564, 0.9691], ["O", 0.8713, 0.9874, 0.8368], ["O", 0.4925, 0.32, 0.8912], ["O", 0.0915, 0.1839, 0.7229], ["Ga", 0.4927, 0.6619, 0.5684], ["O", 0.8993, 0.3637, 0.7263], ["O", 0.4658, 0.7057, 0.6011], ["Ba", 0.6548, 0.1215, 0.5824], ["N", 0.1314, 0.3041, 0.9657], ["O", 0.2501, 0.9286, 0.7406], ["O", 0.4807, 0.9794, 0.6675], ["Ba", 0.8488, 0.2456, 0.9487], ["O", 0.7873, 0.5182, 0.866], ["O", 0.7454, 0.3027, 0.9106], ["Ba", 0.8549, 0.5293, 0.5827], ["O", 0.873, 0.1273, 0.61], ["Ga", 0.3024, 0.4645, 0.9531], ["O", 0.4651, 0.2253, 0.7948], ["Ba", 0.4773, 0.9111, 0.7519], ["O", 0.1578, 0.8352, 0.5517], ["O", 0.9334, 0.6593, 0.6987], ["Ba", 0.5063, 0.2208, 0.6605], ["Ba", 0.2634, 0.5113, 0.7988], ["Ga", 0.6715, 0.3362, 0.8812], ["Ba", 0.3082, 0.201, 0.7525], ["Ba", 0.9823, 0.8034, 0.762], ["Ba", 0.7023, 0.8262, 0.7985], ["Ba", 0.4609, 0.0112, 0.8154], ["O", 0.1057, 0.0541, 0.899], ["O", 0.9824, 0.486, 0.9688], ["O", 0.3382, 0.4729, 0.7538], ["O", 0.7007, 0.0944, 0.7918], ["O", 0.7599, 0.3356, 0.6825], ["O", 0.6094, 0.2011, 0.8535], ["Ga", 0.5526, 0.8938, 0.6887], ["Ba", 0.5071, 0.8037, 0.9371], ["O", 0.0702, 0.5798, 0.6263], ["O", 0.7882, 0.6125, 0.8005], ["Ba", 0.8797, 0.9229, 0.7025], ["O", 0.6696, 0.445, 0.7311], ["O", 0.649, 0.804, 0.6756], ["O", 0.6626, 0.3277, 0.5543], ["Ba", 0.3213, 0.0258, 0.8778], ["Ga", 0.1468, 0.2205, 0.6892], ["Ba", 0.9147, 0.1491, 0.7596], ["Ba", 0.0809, 0.2953, 0.5739], ["O", 0.6819, 0.3614, 0.6245], ["N", 0.8489, 0.7814, 0.6062], ["N", 0.0064, 0.0053, 0.5558], ["Ba", 0.1292, 0.6601, 0.934], ["O", 0.0683, 0.0529, 0.7781], ["Ba", 0.0654, 0.0019, 0.9479], ["Ga", 0.8168, 0.4722, 0.7102], ["O", 0.8334, 0.6847, 0.5515], ["O", 0.3344, 0.6619, 0.5521], ["Ba", 0.2582, 0.7689, 0.5893], ["O", 0.2393, 0.329, 0.6154], ["O", 0.1548, 0.0642, 0.6756], ["N", 0.4884, 0.5105, 0.9644], ["O", 0.7724, 0.8429, 0.7484], ["Ga", 0.1754, 0.0026, 0.5667], ["Ba", 0.1462, 0.1084, 0.822], ["O", 0.5231, 0.0047, 0.9679], ["O", 0.3141, 0.6509, 0.9684], ["O", 0.8523, 0.6896, 0.9675], ["Ba", 0.9741, 0.6177, 0.8301], ["O", 0.9616, 0.2082, 0.6789], ["Ba", 0.2672, 0.3427, 0.8881], ["Ba", 0.8725, 0.6268, 0.6444], ["O", 0.6947, 0.0425, 0.7116], ["O", 0.4037, 0.7633, 0.71], ["Ba", 0.2174, 0.8635, 0.6952], ["Ba", 0.6851, 0.5174, 0.9365], ["Ba", 0.1884, 0.4917, 0.7205], ["O", 0.2958, 0.4049, 0.6842], ["O", 0.4749, 0.9771, 0.5525], ["Ba", 0.9006, 0.3164, 0.6392], ["O", 0.8403, 0.1719, 0.5518], ["O", 0.02, 0.4957, 0.5533], ["O", 0.4358, 0.7786, 0.7957], ["O", 0.3125, 0.8939, 0.9144], ["Ba", 0.4567, 0.3249, 0.5901], ["Ba", 0.08, 0.0639, 0.6266], ["Ba", 0.6867, 0.8734, 0.6269], ["O", 0.7145, 0.8805, 0.9681], ["Ba", 0.8429, 0.2098, 0.8331], ["O", 0.9863, 0.4213, 0.8019], ["Ba", 0.7337, 0.3687, 0.7749], ["Ba", 0.553, 0.4128, 0.8319], ["N", 0.4841, 0.498, 0.5554], ["Ga", 0.8489, 0.8384, 0.5722], ["O", 0.1288, 0.8855, 0.8441], ["O", 0.298, 0.3753, 0.8387], ["O", 0.1647, 0.8433, 0.9681], ["O", 0.3229, 0.1669, 0.5513]]}, "definitions": "The barrier for holes is the channel's valence edge less the insulator's, and that for electrons is the insulator's conduction edge less the channel's. By our own rule, the glass's valence edge passes over one filled level for every 20 anions, which in oxides usually puts it 0.2 to 0.7 eV under the highest, and with nitrogen can put it further. Its conduction edge passes over up to as many empty levels that are spread over fewer than ten atoms.", "run_times": ["r²SCAN and HSE06 on the channel's crystal (8 atoms): 8 s on 16 vCPUs (Intel Xeon).", "melt, quench and vibrations of the glass with PET-MAD, 6 runs (94 atoms): 1,491 to 1,587 s each on 4 vCPUs (AMD EPYC).", "r²SCAN relaxation of the glass in the DFT code, 6 runs (94 atoms): 520 to 1,796 s each on 16 vCPUs (Intel Xeon).", "levels of the glass in the DFT code, once with HSE06 and twice with dielectric-dependent PBE0, 6 runs (94 atoms): 467 to 1,024 s each on 16 vCPUs (Intel Xeon).", "melt and quench of the insulator on the channel with PET-MAD, 10 runs (272 atoms): 1,124 to 1,626 s each on 16 vCPUs (AMD EPYC).", "r²SCAN relaxation of the stack in the DFT code, 10 runs (368 atoms): 373 to 960 s each on 16 vCPUs (Intel Xeon)."]}